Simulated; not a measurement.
{"formula": "Mg3CuGa2", "space_group": "Ibam", "property": "electric field gradients and quadrupole couplings", "method": {"name": "r²SCAN", "program": "dft", "known_error": "In our tests on 74 crystals, 83 quadrupole couplings of various elements lay typically 10% from the measured ones, and within 25% four times in five, though small ones can be far off."}, "notes": ["The gradients are for atoms at rest. Vzz is the tensor's principal value of largest size. A coupling is the size of eQVzz/h, for the isotope's tabulated quadrupole moment Q (Stone, IAEA, INDC(NDS)-0833, 2021). A site's number counts its element's sites in the structure's order."], "caution": "Some of these results are doubtful; see the notes after them.", "structure": {"cell": {"a": 5.443, "b": 14.426, "c": 5.554}, "sites": [["Mg", "4a", 0, 0, 0.25], ["Mg", "8j", 0.2167, 0.182, 0], ["Cu", "4b", 0.5, 0, 0.25], ["Ga", "8j", 0.208, 0.3744, 0]], "relaxed_in": "r²SCAN", "starting_structure": "a calculated one from the Alexandria database"}, "values": {"sites": {"Mg1": {"Vzz_1e21_V_per_m2": 0.46, "asymmetry": 0.2, "isotope": "25Mg", "quadrupole_coupling_size_MHz": 2.21, "highest_NQR_line_MHz": 0.657}, "Mg2": {"Vzz_1e21_V_per_m2": -0.64, "asymmetry": 0.83, "isotope": "25Mg", "quadrupole_coupling_size_MHz": 3.1, "highest_NQR_line_MHz": 0.843}, "Cu": {"Vzz_1e21_V_per_m2": 1.72, "asymmetry": 0.06, "Vzz_axis": "along a (towards a neighbouring Mg)", "isotope": "63Cu", "quadrupole_coupling_size_MHz": 9.13, "highest_NQR_line_MHz": 4.57}, "Ga": {"Vzz_1e21_V_per_m2": -6.12, "asymmetry": 0.25, "isotope": "69Ga", "quadrupole_coupling_size_MHz": 25.3, "highest_NQR_line_MHz": 12.8}}}, "ground_state": {"method": "r²SCAN", "program": "dft", "energy_above_hull_meV_per_atom": 102, "magnetic_order": "none"}, "notes_on_the_results": {"notes": ["By Löwdin's projections, Cu's d orbitals hold 9.76 electrons, and dxy + dx²−y² − (dxz + dyz)/2 − dz² is −0.02, with z along the axis of Vzz. These counts move charge from anions to cations, so they compare only between sites with like neighbours, and to about 0.03 electron. A positive imbalance makes Vzz more positive, but uneven p orbitals, which aren't counted, often outweigh it.", "At Mg1, Mg2 and Ga, a coarser mesh of k-points may change the gradient by up to a quarter, or by 0.04 × 10²¹ V/m² where it is small.", "Where the asymmetry is near 1, Vzz's sign and axis say little."]}, "run_times": {"this_property": ["r²SCAN single point with electric field gradients (12 atoms, 864 k-points): 15 s on 16 vCPUs (Intel Xeon).", "r²SCAN single point with electric field gradients (12 atoms, 400 k-points): 33 s on 4 vCPUs (Intel Xeon).", "r²SCAN single point (12 atoms, 400 k-points): 41 s on 4 vCPUs (Intel Xeon).", "Together these used 8.9 vCPU-minutes."]}}